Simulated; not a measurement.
{"formula": "MnFe3Si4", "space_group": "R3", "property": "magnetocrystalline anisotropy and orbital moments", "method": {"name": "r²SCAN with spin–orbit coupling, in the projected form, by second variation, summed by tetrahedra, without the spins' canting", "program": "dft", "known_error": "On 20 ferromagnetic metals in our tests, given their measured structures and orders, it had the measured easy direction for 16 and the anisotropy constant within a factor of two for 10, but another order can reverse its sign. r²SCAN has no unique form for spins that can tilt. On 60 random magnets with small cells, in the DFT code but with smearing, older PAW data and coarser k-meshes, the spin–orbit part in its multicollinear form, which we trust less, differed from the projected form's by a median of 21%, and had the other sign for 6."}, "notes": ["The anisotropy field is 2K/M, the magnetic hardness is √(K/μ₀M²), and the bound on the energy product is for a coercivity as large as that field.", "The anisotropy is for 0 K, and includes the dipolar energy. We haven't tested the orbital moments against measurements.", "An element's sites are numbered as they come in the structure.", "The remaining notes are on the crystal's structure and ground state.", "r²SCAN puts the magnetic metals Cr, Fe and Co too low in energy beside many of their compounds, so one that has been made can seem unstable, most of all where that element is among its competing phases.", "r²SCAN can give a metal moments that are too large, or that the real one lacks, and can choose the wrong order."], "values": {"anisotropy_constant_MJ_per_m3": 0.27, "anisotropy_energy_meV_per_magnetic_atom": 0.037, "easy_axis": "c", "direction_is_clear_of_the_k_point_error": true, "anisotropy_field_T": 0.99, "magnetic_hardness_parameter": 0.86, "bound_on_the_energy_product_kJ_per_m3": 91, "spin_magnetisation_T": 0.68, "orbital_moments_μB": {"spins along c": {"Mn": 0.03, "Fe": 0.035}, "spins along a": {"Mn": 0.026, "Fe": 0.029}}}, "structure": {"cell": {"a": 6.284, "c": 7.803}, "sites": [["Mn", "3a", 0, 0, 0], ["Fe", "9b", 0.0187, 0.7545, 0.4806], ["Si", "3a", 0, 0, 0.6993], ["Si", "9b", 0.1018, 0.4007, 0.9157]], "relaxed_in": "r²SCAN", "starting_structure": "a calculated one from the Open Quantum Materials Database"}, "ground_state": {"method": "r²SCAN", "program": "dft", "energy_above_hull_meV_per_atom": 24, "magnetic_order": "ferromagnetic"}, "notes_on_the_results": {"notes": ["Spin–orbit coupling is added to the collinear state by second variation. In r²SCAN the spin moments within atomic spheres are Mn 2.24, Fe 1.18, Si1 −0.09, Si2 −0.08 μB. The magnetic atoms are taken to be those of Mn and Fe.", "The easy axis is c. Spins at right angles to it, along a, cost 0.0371 meV per magnetic atom more, so K = 0.267 MJ/m³, to within about 0.052 from the k-points and how they are summed.", "In meV per magnetic atom, the energy along a less that along c is made of +0.0323 from spin–orbit coupling in second variation with smearing, +0.0062 from removing the smearing and −0.0014 from the dipolar fields between the atoms (without a sample's shape). Half the change in each element's spin–orbit energy is Mn −0.0006, Fe +0.0340, Si −0.0012. That splits what two elements cause together equally between them, and would add up to the first part if second order were exact.", "Orbital moments are means over a site's atoms, projected on orthogonalised (Löwdin) atomic orbitals, in second variation, and positive where parallel to the atom's spin.", "The dipolar part is summed over the spin density of the run without spin–orbit coupling. It leaves out each atom's field on itself, taking an atom to be all the points that lie nearest to it.", "In its projected form, r²SCAN sees the spin density only along the direction that is being tested, so a tilt of the spins away from that direction has no exchange field. Symmetry lets the spins cant when they lie along some of these directions. The projected form leaves out the energy of that canting, which can exceed the whole anisotropy, and reverse its sign.", "The finest k-mesh has 3,456 points. The directions' energies are summed on it by tetrahedra, which have no smearing but converge more slowly with the k-mesh. The density, the spin and orbital moments and the elements' shares have a Gaussian smearing of 0.1 eV. The PAW data and the cutoff, of 561 eV, are the defaults of the DFT code."]}, "run_times": {"this_property": ["r²SCAN single point (8 atoms, 432 k-points, spin-polarised): 62 s on 4 vCPUs (Intel Xeon).", "NumPy and SciPy, dipolar sum over the spin density: 8 s on 4 vCPUs (Intel Xeon).", "r²SCAN single point with force-theorem magnetic anisotropy, continued from the converged state (8 atoms, 432 k-points, 3,456-point k-mesh for the non-self-consistent bands, spin-polarised): 9.6 min on 4 vCPUs (Intel Xeon).", "Together these used 43 vCPU-minutes."]}}